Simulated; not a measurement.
{"formula": "K2Hf2O5", "space_group": "Pnna", "property": "dielectric response", "method": {"name": "r²SCAN perturbation theory, at 0 K", "program": "dft", "known_error": "In our tests against measurements, in r²SCAN, electronic permittivities under 5, in transition metals' compounds, were typically 10% off (4 crystals), and static ones under 20 were 4% off (85, mostly measured at room temperature)."}, "notes": ["The indices and the reflectance, at normal incidence, hold well below the gap and above the vibrations, and the polarisability is by Clausius and Mossotti's relation. A single permittivity is a mean over directions, and the single index and the reflectance follow from the mean electronic permittivity. The principal indices are listed lowest first, and the birefringence is their spread.", "Tensors have x along a and y in the plane of a and b, and a Born tensor is that of the atom at its site's listed position, with a row for each direction of the field. An element's sites are numbered in the structure's order.", "The listed frequencies are harmonic, at Γ and transverse, with each degenerate set given once. Stability away from Γ wasn't calculated.", "The values leave out spin–orbit coupling.", "The remaining notes are on the crystal's structure and ground state.", "The gap in r²SCAN is typically 20 to 30% too narrow, by our tests."], "values": {"static_permittivity": 16.8, "electronic_permittivity": 3.45, "ionic_permittivity": 13.3, "refractive_index": 1.86, "principal_refractive_indices": [1.818, 1.844, 1.91], "birefringence": 0.092, "reflectance_below_the_gap": 0.09, "electronic_polarisability_Å3_per_formula_unit": 14.5, "static_permittivity_tensor": [[21.9, 0, 0], [0, 12.8, 0], [0, 0, 15.6]], "electronic_permittivity_tensor": [[3.65, 0, 0], [0, 3.4, 0], [0, 0, 3.3]], "born_charges_e": [{"site": "K", "mean": 1.22, "tensor": [[1.09, 0.01, 0.01], [0, 1.3, -0.14], [-0.02, -0.19, 1.26]]}, {"site": "Hf", "mean": 4.81, "tensor": [[5.56, 0, 0.21], [-0.15, 4.58, 0.39], [-0.14, 0.65, 4.29]]}, {"site": "O1", "mean": -2.42, "tensor": [[-3.79, -1.24, 0], [-0.89, -1.78, 0], [0, 0, -1.69]]}, {"site": "O2", "mean": -2.33, "tensor": [[-2.72, 0.71, 0], [0.5, -1.74, 0], [0, 0, -2.52]]}, {"site": "O3", "mean": -2.54, "tensor": [[-1.34, 0, 0], [0, -4.35, 1.35], [0, 1.7, -1.93]]}, {"site": "O4", "mean": -2.39, "tensor": [[-2.73, -0.13, 1.03], [-0.11, -1.95, -0.26], [0.69, -0.21, -2.48]]}], "infrared_active_frequencies_cm-1": [41, 59, 63, 70, 87, 97, 97, 102, 131, 148, 156, 164, 191, 197, 204, 221, 224, 236, 249, 249, 270, 280, 325, 333, 344, 376, 389, 396, 413, 445, 448, 457, 513, 521, 567, 588, 700, 741, 749], "permittivity_that_each_adds": [0.57, 2.03, 0.16, 1.26, 0.05, 0.12, 0.24, 0.01, 0.0, 0.08, 0.29, 0.13, 0.0, 0.39, 0.38, 1.7, 0.0, 0.04, 0.0, 1.56, 0.18, 0.66, 0.38, 0.91, 0.0, 0.2, 0.48, 0.25, 0.01, 0.1, 0.26, 0.3, 0.06, 0.0, 0.1, 0.33, 0.08, 0.03, 0.0], "other_optical_frequencies_cm-1": [55, 70, 76, 77, 77, 83, 96, 97, 98, 103, 107, 114, 124, 125, 147, 147, 150, 152, 163, 165, 167, 177, 179, 187, 196, 201, 204, 209, 212, 215, 226, 237, 238, 262, 265, 275, 280, 295, 299, 309, 312, 333, 336, 355, 406, 407, 414, 419, 421, 429, 435, 448, 452, 461, 465, 506, 511, 518, 523, 555, 560, 591, 675, 719, 759, 772], "highest_polar_longitudinal_frequency_cm-1": 773}, "structure": {"cell": {"a": 5.812, "b": 10.7, "c": 8.692}, "sites": [["K", "8e", 0.0678, 0.1668, 0.0751], ["Hf", "8e", 0.0324, 0.0763, 0.6598], ["O", "4c", 0.25, 0, 0.2456], ["O", "4c", 0.25, 0, 0.8245], ["O", "4d", 0.4932, 0.25, 0.25], ["O", "8e", 0.1276, 0.6066, 0.9493]], "relaxed_in": "r²SCAN", "starting_structure": "a calculated one from the Materials Project"}, "ground_state": {"method": "r²SCAN", "program": "dft", "energy_above_hull_meV_per_atom": 5, "magnetic_order": "none"}, "notes_on_the_results": {"notes": ["Of the 13.3 that the ions add to the mean permittivity, 2.03 comes from the vibration at 59 cm⁻¹ (kinetic energy 91% K), 1.70 from that at 221 cm⁻¹ (71% O and 21% Hf) and 1.56 from that at 249 cm⁻¹ (79% O and 17% K). The lowest vibration that adds 0.1 or more is at 41 cm⁻¹ (50% Hf, 39% K and 11% O), and adds 0.57. The polar vibrations' mean frequency, weighted by what each adds and taken over inverse squares, is 98 cm⁻¹.", "The lowest optical vibration's kinetic energy is 50% Hf, 39% K and 11% O, and the highest one's 96% O.", "The structure's symmetry forbids piezoelectricity."]}, "run_times": {"this_property": ["r²SCAN DFPT Γ-point phonons, permittivity and Born charges with their ground state (36 atoms, 24 k-points, further k-points of its own for the field's response): 3.0 min on 16 vCPUs (Intel Xeon)."]}}